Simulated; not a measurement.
{"material": "amorphous Hf₀.₈Ge₀.₂O₂ on Si₃Ge", "family": "amorphous insulators on silicon, germanium and other cubic channels", "design": {"channel": "Si3Ge", "host": "Hf", "guest": "Ge", "share": 0.2, "nitrogen": 0}, "what": "one cell of amorphous Hf₀.₈Ge₀.₂O₂", "formula": "Hf28Ge7O70", "method": "Quenched from the melt with the learned potential PET-MAD, which also gave the vibrations, and relaxed with its cell in r²SCAN (our DFT code). The gap with vibrations is from one snapshot, so its difference from the gap at rest is noisy. A gap is at Γ. It passes over one filled level for every 20 anions, and up to as many empty ones that are spread over fewer than ten atoms. The optical permittivity is from r²SCAN in VASP.", "check_against_measurements": {"summary": "This method failed its check, against internal photoemission from one group on 12 channels and photoemission from seven groups on silicon. Between channels, a change in the insulator's conduction edge over the channel's valence edge was 0.68 eV off (root mean square), where 0.5 was allowed and predicting no change gives 0.70. A change of insulator was 0.69 eV off for electrons, against 0.64, and 0.87 for holes, against 0.92. Without silica, both were about twice as far off as predicting no change. Against internal photoemission, the conduction edges of insulators other than silica lay 0.5 eV too low on silicon, on average, and 0.5 eV too high on germanium. Barriers for holes were 0.7 eV too high on average, and Al₂O₃'s and HfO₂'s on silicon 0.9 to 2.3 eV too high. Nine of the alloy channels weren't compared, SiGe among them. The channel's gap, which the barrier for electrons subtracts, is unchecked, as are the density, the permittivity and the bonds.", "properties": {}}, "caveats": ["By our own rule, a cell is partly crystallised if its cations' strongest Bragg peak is over half a perfect crystal's. Glassy ones have 0.15 to 0.4 of it, and some lie between.", "The hybrid's gaps of these glasses can miss those of real films by about 2 eV either way. Silica's is 9.9 eV against a measured 8.9 (Afanas'ev and Stesmans, 2000)."], "quench_ps": 13.8, "partly_crystallised": false, "density_g_cm3": 7.531, "optical_permittivity_zz": 3.738, "gap_ev": {"r2scan": 4.348, "hse06": 5.42, "dielectric_dependent_pbe0": 6.341, "dielectric_dependent_pbe0_with_vibrations": 5.961}, "cations": {"Ge": {"anions_around": 4.143, "median_bond_angstrom": 1.759}, "Hf": {"anions_around": 6.357, "median_bond_angstrom": 2.115}}, "largest_force_left_ev_angstrom": 0.043, "structure_from_learned_potential": {"lattice_angstrom": [[11.392, 0.0, 0.0], [0.0, 11.392, 0.0], [0.0, 0.0, 11.392]], "sites_fractional": [["O", 0.0713, 0.2089, 0.317], ["Hf", 0.3109, 0.3192, 0.4928], ["Hf", 0.9609, 0.7925, 0.3835], ["O", 0.7163, 0.1289, 0.022], ["Ge", 0.6814, 0.7943, 0.0266], ["O", 0.0919, 0.3842, 0.0495], ["O", 0.4845, 0.5713, 0.1885], ["Ge", 0.5317, 0.4151, 0.968], ["O", 0.6069, 0.5279, 0.6245], ["O", 0.8529, 0.3539, 0.9889], ["Hf", 0.6611, 0.7857, 0.3509], ["O", 0.2979, 0.5908, 0.6288], ["O", 0.7076, 0.9152, 0.9397], ["Hf", 0.5671, 0.3372, 0.675], ["O", 0.9004, 0.3717, 0.4361], ["O", 0.9292, 0.9522, 0.1276], ["O", 0.8228, 0.7301, 0.0592], ["O", 0.6392, 0.6615, 0.9602], ["O", 0.4242, 0.7718, 0.5239], ["Hf", 0.447, 0.91, 0.161], ["O", 0.6195, 0.8298, 0.1624], ["O", 0.3688, 0.0361, 0.2508], ["Hf", 0.5274, 0.8745, 0.6529], ["O", 0.6605, 0.4503, 0.057], ["O", 0.5017, 0.8861, 0.336], ["O", 0.6631, 0.2891, 0.5423], ["O", 0.3333, 0.7814, 0.21], ["Hf", 0.1201, 0.5896, 0.5661], ["O", 0.8098, 0.6884, 0.3373], ["O", 0.9255, 0.7846, 0.7793], ["O", 0.0595, 0.5634, 0.721], ["Hf", 0.553, 0.4666, 0.3086], ["Hf", 0.4929, 0.0565, 0.4083], ["Hf", 0.7447, 0.271, 0.393], ["O", 0.2717, 0.9562, 0.4527], ["O", 0.2243, 0.0009, 0.9272], ["O", 0.7224, 0.4591, 0.3516], ["O", 0.0619, 0.9804, 0.3762], ["Hf", 0.3153, 0.7938, 0.3864], ["O", 0.7959, 0.5565, 0.8248], ["Hf", 0.0569, 0.5356, 0.1182], ["O", 0.5953, 0.2084, 0.784], ["O", 0.1519, 0.7641, 0.666], ["O", 0.8875, 0.5114, 0.1656], ["O", 0.99, 0.6021, 0.9699], ["O", 0.1468, 0.4153, 0.518], ["Hf", 0.9566, 0.0908, 0.256], ["Ge", 0.0185, 0.125, 0.7595], ["O", 0.2952, 0.6099, 0.3993], ["O", 0.0176, 0.7255, 0.2126], ["Hf", 0.0281, 0.2624, 0.4925], ["Hf", 0.3666, 0.9162, 0.8919], ["O", 0.5381, 0.2675, 0.0101], ["O", 0.5755, 0.4489, 0.8257], ["Hf", 0.7145, 0.2751, 0.1063], ["Hf", 0.806, 0.5445, 0.9926], ["O", 0.4597, 0.4413, 0.4541], ["Hf", 0.7898, 0.9977, 0.4968], ["O", 0.0735, 0.2072, 0.8827], ["O", 0.5702, 0.6396, 0.3961], ["Hf", 0.6427, 0.6203, 0.7726], ["Hf", 0.0745, 0.02, 0.0104], ["O", 0.8245, 0.9089, 0.3404], ["O", 0.2497, 0.7105, 0.8695], ["O", 0.9407, 0.0266, 0.8539], ["Hf", 0.3774, 0.6374, 0.0778], ["Hf", 0.1221, 0.9175, 0.5579], ["O", 0.5176, 0.9706, 0.8083], ["O", 0.6636, 0.0964, 0.4], ["Ge", 0.9927, 0.2844, 0.9938], ["O", 0.0561, 0.8322, 0.984], ["O", 0.6785, 0.7899, 0.7315], ["Hf", 0.8102, 0.9075, 0.7919], ["Ge", 0.3076, 0.716, 0.7241], ["O", 0.7673, 0.0153, 0.6675], ["Ge", 0.9561, 0.8052, 0.0979], ["Hf", 0.4663, 0.5967, 0.5424], ["Hf", 0.5815, 0.1057, 0.9192], ["O", 0.9442, 0.8855, 0.5401], ["O", 0.4911, 0.0199, 0.5715], ["O", 0.1419, 0.7676, 0.4405], ["O", 0.428, 0.7962, 0.0085], ["Hf", 0.061, 0.6986, 0.8303], ["O", 0.9767, 0.1604, 0.0801], ["O", 0.9715, 0.2233, 0.655], ["Hf", 0.2151, 0.0896, 0.3344], ["O", 0.6087, 0.3006, 0.2569], ["O", 0.1883, 0.1854, 0.5003], ["O", 0.3468, 0.8689, 0.7182], ["O", 0.0741, 0.5023, 0.2988], ["Ge", 0.23, 0.5084, 0.3035], ["O", 0.4005, 0.3228, 0.6413], ["O", 0.8235, 0.2175, 0.2324], ["O", 0.1396, 0.0422, 0.1728], ["O", 0.9701, 0.6279, 0.4723], ["O", 0.296, 0.3761, 0.313], ["O", 0.1141, 0.0304, 0.6865], ["O", 0.6627, 0.861, 0.5071], ["Hf", 0.8873, 0.5245, 0.3466], ["O", 0.8859, 0.1411, 0.4381], ["O", 0.4053, 0.4975, 0.9787], ["O", 0.3825, 0.1882, 0.4035], ["O", 0.2311, 0.5716, 0.1556], ["O", 0.4723, 0.6876, 0.7255], ["O", 0.4557, 0.0209, 0.0187]]}, "structure_after_r2scan": {"lattice_angstrom": [[11.064, -0.186, 0.137], [-0.186, 11.318, 0.005], [0.137, 0.005, 11.672]], "sites_fractional": [["O", 0.0764, 0.2127, 0.308], ["Hf", 0.3127, 0.3128, 0.503], ["Hf", 0.9664, 0.7976, 0.3816], ["O", 0.7055, 0.1269, 0.0286], ["Ge", 0.6827, 0.791, 0.0288], ["O", 0.0974, 0.3828, 0.0498], ["O", 0.5025, 0.5714, 0.1957], ["Ge", 0.52, 0.4097, 0.967], ["O", 0.6144, 0.5281, 0.634], ["O", 0.8518, 0.3532, 0.9903], ["Hf", 0.6606, 0.787, 0.3499], ["O", 0.299, 0.5887, 0.6316], ["O", 0.7221, 0.9084, 0.9417], ["Hf", 0.5641, 0.3342, 0.6755], ["O", 0.8936, 0.3714, 0.4341], ["O", 0.9254, 0.9486, 0.1301], ["O", 0.8215, 0.7223, 0.0657], ["O", 0.6278, 0.6593, 0.9658], ["O", 0.4193, 0.7741, 0.5336], ["Hf", 0.4484, 0.9119, 0.1597], ["O", 0.6204, 0.8314, 0.1623], ["O", 0.3753, 0.04, 0.249], ["Hf", 0.5401, 0.8844, 0.6585], ["O", 0.6537, 0.4435, 0.0506], ["O", 0.4993, 0.8848, 0.3376], ["O", 0.6567, 0.2837, 0.5406], ["O", 0.3378, 0.7772, 0.2165], ["Hf", 0.1219, 0.5924, 0.5593], ["O", 0.8082, 0.6882, 0.338], ["O", 0.9381, 0.7933, 0.7808], ["O", 0.0557, 0.5656, 0.7124], ["Hf", 0.5318, 0.4564, 0.3179], ["Hf", 0.4837, 0.0522, 0.4156], ["Hf", 0.7368, 0.2686, 0.3904], ["O", 0.2835, 0.9624, 0.4476], ["O", 0.2246, 0.0054, 0.9182], ["O", 0.7097, 0.4557, 0.3549], ["O", 0.0638, 0.9776, 0.3581], ["Hf", 0.3233, 0.7925, 0.3899], ["O", 0.7981, 0.5609, 0.8336], ["Hf", 0.0609, 0.5314, 0.1197], ["O", 0.604, 0.2142, 0.7868], ["O", 0.1568, 0.7684, 0.6523], ["O", 0.8848, 0.5085, 0.1671], ["O", 0.9971, 0.597, 0.9726], ["O", 0.15, 0.4138, 0.51], ["Hf", 0.9551, 0.0947, 0.2466], ["Ge", 0.0241, 0.1354, 0.7549], ["O", 0.2806, 0.6099, 0.4069], ["O", 0.0217, 0.7256, 0.2152], ["Hf", 0.0231, 0.2615, 0.4839], ["Hf", 0.3623, 0.9069, 0.8916], ["O", 0.5197, 0.2622, 0.009], ["O", 0.5593, 0.4481, 0.8265], ["Hf", 0.7068, 0.2741, 0.11], ["Hf", 0.8057, 0.5404, 0.9964], ["O", 0.4583, 0.4402, 0.4804], ["Hf", 0.7885, 0.9974, 0.4979], ["O", 0.0727, 0.2388, 0.8607], ["O", 0.5602, 0.6395, 0.3995], ["Hf", 0.642, 0.6194, 0.781], ["Hf", 0.0753, 0.0164, 0.0083], ["O", 0.8224, 0.9096, 0.3429], ["O", 0.2469, 0.7251, 0.8546], ["O", 0.9428, 0.0377, 0.8516], ["Hf", 0.3918, 0.6345, 0.0916], ["Hf", 0.1303, 0.9261, 0.56], ["O", 0.5256, 0.9678, 0.816], ["O", 0.6609, 0.0912, 0.3986], ["Ge", 0.995, 0.287, 0.9852], ["O", 0.0575, 0.8303, 0.9879], ["O", 0.6882, 0.7856, 0.7348], ["Hf", 0.8152, 0.9094, 0.7909], ["Ge", 0.3098, 0.7264, 0.7096], ["O", 0.7525, 0.0057, 0.6656], ["Ge", 0.9576, 0.8017, 0.1036], ["Hf", 0.4761, 0.6005, 0.5529], ["Hf", 0.575, 0.1113, 0.9201], ["O", 0.9482, 0.8964, 0.5367], ["O", 0.4985, 0.0257, 0.5764], ["O", 0.1431, 0.7788, 0.4393], ["O", 0.4225, 0.7937, 0.0132], ["Hf", 0.0607, 0.6907, 0.829], ["O", 0.978, 0.1597, 0.0679], ["O", 0.9675, 0.2162, 0.6434], ["Hf", 0.2151, 0.0893, 0.3245], ["O", 0.598, 0.2968, 0.2573], ["O", 0.1804, 0.1757, 0.4933], ["O", 0.3525, 0.8805, 0.7161], ["O", 0.0715, 0.4863, 0.2951], ["Ge", 0.229, 0.5034, 0.3085], ["O", 0.3929, 0.298, 0.6491], ["O", 0.822, 0.2212, 0.2289], ["O", 0.1433, 0.0479, 0.1625], ["O", 0.9733, 0.6265, 0.4642], ["O", 0.3282, 0.3905, 0.3132], ["O", 0.1208, 0.0366, 0.6879], ["O", 0.6615, 0.8542, 0.5068], ["Hf", 0.8804, 0.524, 0.3444], ["O", 0.8855, 0.1406, 0.4285], ["O", 0.396, 0.4944, 0.9919], ["O", 0.3877, 0.1937, 0.4038], ["O", 0.237, 0.5686, 0.1647], ["O", 0.4756, 0.6949, 0.7259], ["O", 0.4482, 0.0161, 0.0172]]}, "run_times": ["r²SCAN and HSE06 on the channel's crystal in our DFT code (8 atoms): 120 s on 16 vCPUs (Intel Xeon).", "melt, quench and vibrations of the glass with PET-MAD, 6 runs (105 atoms): 1,122 to 1,193 s each on 4 vCPUs (Intel Xeon).", "r²SCAN relaxation of the glass in our DFT code, 6 runs (105 atoms): 299 to 1,637 s each on 16 vCPUs (Intel Xeon).", "levels of the glass in our DFT code, once with HSE06 and twice with dielectric-dependent PBE0, 6 runs (105 atoms): 559 to 3,301 s each on 16 vCPUs (Intel Xeon).", "melt and quench of the insulator on the channel with PET-MAD, 10 runs (224 atoms): 537 to 1,112 s each on 16 vCPUs (AMD EPYC, Intel Xeon).", "r²SCAN relaxation of the stack in our DFT code, 10 runs (224 atoms): 245 to 516 s each on 16 vCPUs (AMD EPYC, Intel Xeon)."]}